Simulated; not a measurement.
{"formula": "HfTi7N8", "space_group": "Fm-3m", "property": "core-level shift in X-ray photoemission", "of": {"line": "Hf 4f", "reference": "hafnium, in space group 194"}, "method": {"name": "r²SCAN without spin–orbit coupling, with a core electron lifted to the Fermi level on one atom in a supercell of 64 atoms, and the valence electrons relaxed (ΔSCF). Our own script subtracts the reference crystal's result", "program": "VASP 6.6.1", "known_error": "In our tests on 43 lines of metals it missed the measured shifts by 0.3 eV on average, and Pd's and Pt's in intermetallics were about 0.6 too high."}, "notes": ["A positive shift is a higher binding energy than the reference's. The initial-state part is from the level's depth in the ground state, and the screening part is positive where the hole is screened less well than in the reference. Satellites, vibrations and surfaces are left out.", "The level's depth is from the crystal's own cell, and the screening part from two runs of the supercell with the same settings, with the hole and without. There the hole's atom is a species of its own, and the others may have softer PAW files.", "The reference was calculated at its measured structure."], "structure": {"cell": {"a": 8.554}, "sites": [["Hf", "4a", 0, 0, 0], ["Ti", "4b", 0.5, 0.5, 0.5], ["Ti", "24d", 0, 0.25, 0.25], ["N", "8c", 0.25, 0.25, 0.25], ["N", "24e", 0.254, 0, 0]], "relaxed_in": "r²SCAN", "starting_structure": "an ordered model of a disordered alloy, made by putting other elements into a structure from the Materials Project or the Crystallography Open Database and relaxing it with the learned potential PET-OMat"}, "values": {"binding_energy_from_the_fermi_level_eV": 14.66, "binding_energy_shift_eV": 0.46, "initial_state_part_eV": 0.03, "screening_part_eV": 0.44, "counted_from": "the Fermi level", "reference_counted_from": "the Fermi level"}, "ground_state": {"method": "r²SCAN", "program": "our DFT code", "energy_above_hull_meV_per_atom": 19, "magnetic_order": "none"}, "run_times": {"this_property": ["VASP, r²SCAN ground state with its core levels, 2 runs: 29 s (2 atoms, 5,733 k-points) and 87 s (16 atoms, 8×8×8 k-mesh) on 16 vCPUs (AMD EPYC).", "VASP, r²SCAN ΔSCF core-level binding energy from a ground state and a core-hole run, 2 runs: 8.0 min (36 atoms, 48 k-points) and 10 min (64 atoms, 54 k-points) on 16 vCPUs (AMD EPYC).", "Together these used 5.4 vCPU-hours.", "Its runs, timed or not, include those on its reference."]}}